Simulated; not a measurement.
{"formula": "Mo2N", "space_group": "I4_1/amd", "property": "the elastic constants, and the bulk, shear and Young's moduli", "method": {"name": "small strains, starting from the crystal as relaxed in r²SCAN+D4", "program": "our DFT code", "run_in": "r²SCAN+D4", "as_run": ["Our DFT code strained the relaxed crystal, in r²SCAN+D4."], "in_general": "The cell is strained slightly along each independent direction, its atoms are relaxed, and the elastic constants are read from the stresses, in the ground state's own method and magnetic order. The moduli are Hill's means for a dense polycrystal at 0 K. They say how a perfect crystal gives at first, and nothing of when it yields or breaks. Our DFT code, VASP or ABINIT gives the forces and stresses, and our own scripts fit the constants to them. Outside our DFT code they also relax the atoms, and they correct VASP's stress for its cutoff."}, "notes": ["Our DFT code strained the relaxed crystal, in r²SCAN+D4."], "caution": "Some of these results are doubtful; see the notes after them.", "values": {"bulk_modulus_in_GPa": 325, "shear_modulus_in_GPa": 97, "Young's_modulus_in_GPa": 265}, "structure": {"origin_choice": 2, "cell": {"a": 4.246, "c": 7.9}, "sites": [["Mo", "8e", 0, 0.25, 0.139], ["N", "4a", 0, 0.75, 0.125]], "relaxed_in": "r²SCAN+D4", "starting_structure": "a measured one from the Crystallography Open Database"}, "notes_on_the_results": {"notes": ["Elastic constants in GPa (atoms relaxed under strains of about 2%, x along a and y in the plane of a and b): C₁₁ = 578, C₁₂ = 163, C₁₃ = 255, C₃₃ = 432, C₄₄ = 48.7, C₆₆ = 165.", "A polycrystal, by Hill's mean: bulk modulus 325 GPa, shear modulus 96.9 GPa, Young's modulus 265 GPa, Poisson's ratio 0.36. The crystal is so anisotropic that the mean is only a rough guide, since Reuss's and Voigt's bounds put the shear modulus between 80.4 and 114 GPa.", "The constants are rough, as the different strains' results disagree by up to 38 GPa.", "A strain moves atoms by up to 0.06 Å, so a constant may depend on the strain's size.", "A scan of these strained cells with the program dftd4 found no sharp step in D4."], "on_the_method": {"caveats": ["The constants are rough, as the different strains' results disagree by up to 38 GPa."]}}, "run_times": {"this_calculation": ["Our DFT code, r²SCAN+D4 relaxation in a fixed cell for the elastic constants, 5 runs (6 atoms, 16×16×16 k-mesh): from 10 s (3 steps) to 89 s (10 steps) on 16 vCPUs (AMD EPYC), summing to 3.8 min.", "Our DFT code, r²SCAN+D4 single point for the elastic constants (6 atoms, 16×16×16 k-mesh): 10 s on 4 vCPUs (AMD EPYC).", "dftd4, D4 dispersion coefficients under strain (6 atoms): 1 s on 4 vCPUs (AMD EPYC).", "Together these used 61 vCPU-minutes."]}}